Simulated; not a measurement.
{"formula": "NaCoNp2S4", "space_group": "Cmcm", "property": "band gap", "method": {"name": "HSE06, without phonons or spin–orbit coupling", "program": "dft", "known_error": "We have no test on such magnets, and in our tests on four magnetic dioxides of actinides HSE06 missed the measured gap by 0.3 eV on average."}, "notes": ["Whether the gap is direct is judged in the zone of the magnetic cell, which is twice as large as the crystal's primitive cell and folds its bands.", "Spin–orbit coupling, which is left out, splits the 5f bands of neptunium, and may change this gap markedly.", "HSE06 can open a false gap in a magnetic chalcogenide, pnictide or intermetallic compound of V, Cr, Fe, Co or Ni that is really a metal, or make a real gap far too wide: in one of our tests three times the measured one.", "HSE06 with spin–orbit coupling isn't set up here for magnets.", "The remaining notes are on the crystal's structure and ground state.", "A partly filled 5f shell has several states in r²SCAN, and a calculation can end in one that is up to 0.1 eV per atom above the lowest, with another gap and another ranking of the magnetic orders.", "The ground state's moments on neptunium are the spins alone, without the orbital moments that spin–orbit coupling brings. The real moments on neptunium, and their order, may be quite different, or they may vanish.", "r²SCAN puts the filled 5f levels of neptunium too high and the empty ones too low, so the real gap may be much wider than r²SCAN's. Spin–orbit coupling, which is left out, splits the 5f bands of neptunium, and may change the band gap markedly.", "r²SCAN can choose the wrong magnetic order, or give one to a crystal that really has none.", "r²SCAN puts the magnetic metals Cr, Fe and Co too low in energy beside many of their compounds, so this crystal's energy above the hull may be too high."], "caution": "Some of these results are doubtful; see the notes after them.", "values": {"band_gap_eV": 0.87, "gap_type": "indirect, but nearly direct", "least_direct_gap_eV": 0.88, "band_gap_with_spin_orbit_eV": null}, "structure": {"cell": {"a": 3.966, "b": 13.394, "c": 13.922}, "sites": [["Na", "4c", 0, 0.0963, 0.25], ["Co", "4c", 0, 0.8273, 0.25], ["Np", "8f", 0, 0.365, 0.0639], ["S", "4a", 0, 0, 0], ["S", "4c", 0, 0.4339, 0.25], ["S", "8f", 0, 0.27, 0.6177]], "relaxed_in": "r²SCAN", "starting_structure": "a calculated one from the Alexandria database"}, "ground_state": {"method": "r²SCAN", "program": "dft", "energy_above_hull_meV_per_atom": 85, "band_gap_eV": 0.06, "magnetic_order": "antiferromagnetic"}, "notes_on_the_results": {"notes": ["HSE06's state is the lower of two that were found with the d or f orbitals filled differently, by 3 meV per atom."]}, "run_times": {"this_property": ["HSE06 single point with band energies, 3 runs (32 atoms, 12 k-points, spin-polarised): from 21 min to 79 min (both of those: bands at 4 k-points) on 32 vCPUs (Intel Xeon), summing to 2.2 h.", "PBEsol+U single point, 2 runs (32 atoms, 4 k-points, spin-polarised): 1.9 to 4.5 min each on 4 vCPUs (Intel Xeon).", "PBEsol+U search for the lowest filling of the orbitals (32 atoms, 4 k-points, spin-polarised, light settings): 6.3 min on 4 vCPUs (Intel Xeon).", "Together these used 71 vCPU-hours."]}}